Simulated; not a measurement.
{"formula": "Na3AlF6", "space_group": "P2_1/c", "property": "relaxed structure and ground state", "method": {"name": "vdW-DF-cx", "program": "VASP 6.6.1", "in_general": "The crystal is relaxed with density functional theory in VASP, a plane-wave PAW code, using vdW-DF-cx, a nonlocal van der Waals functional, with spin. DFT starts from a learned potential's guess (PET-MAD or PET-OMat) where that lies near the starting structure, and from the starting structure too where the guess goes far. A few collinear magnetic orders are tried wherever a moment survives, and the relaxation keeps the starting symmetry unless such an order lowers it. All this is at 0 K, for perfectly ordered crystals, without zero-point energy, spin–orbit coupling or a Hubbard U. VASP gives the energies, forces and stresses, and our own optimiser moves the atoms and the cell, with the stress corrected for the finite cutoff."}, "structure": {"cell": {"a": 5.45, "b": 5.667, "c": 9.532, "beta": 124.69}, "sites": [["Na", "2a", 0, 0, 0], ["Na", "4e", 0.2309, 0.056, 0.7471], ["Al", "2d", 0.5, 0, 0.5], ["F", "4e", 0.1789, 0.1739, 0.4517], ["F", "4e", 0.2713, 0.7317, 0.4348], ["F", "4e", 0.3887, 0.0466, 0.2811]], "relaxed_in": "vdW-DF-cx", "starting_structure": "a measured one from the Crystallography Open Database", "before_relaxation": {"space_group": "P2_1/c", "cell": {"a": 5.405, "b": 5.593, "c": 9.448, "beta": 124.71}, "sites": [["Na", "2a", 0, 0, 0], ["Na", "4e", 0.2344, 0.052, 0.7482], ["Al", "2d", 0.5, 0, 0.5], ["F", "4e", 0.1785, 0.1765, 0.453], ["F", "4e", 0.2715, 0.7285, 0.4362], ["F", "4e", 0.3848, 0.0436, 0.2818]]}}, "values": {"volume_Å3_per_atom": 12.1, "density_g_per_cm3": 2.88, "formation_energy_eV_per_atom": -3.207, "band_gap_eV": 7.04, "least_direct_gap_eV": 7.1, "magnetic_order": "none"}, "measured": ["Measured at an unlisted temperature: a = 5.405 Å, b = 5.593 Å, c = 9.448 Å and β = 124.71° (Ross et al., Journal of Solid State Chemistry, 2003; COD 9012281). The relaxed volume is 3.1% larger. In the measured cell, the relaxed fractional coordinates put every atom within 0.03 Å of its measured place."], "notes_on_the_results": {"notes": ["Relaxed Na₃AlF₆: space group P2_1/c, 20 atoms in the primitive cell, 12.10 Å³ per atom, 2.88 g/cm³", "Neighbours: Na1 has 6 F (2 at 2.26, 2 at 2.30 and 2 at 2.31 Å) [NaF₆ octahedron, angles 86 to 94°]. Na2 has 8 F at 2.31 to 2.86 Å [1 more F at 3.28 Å]. Al has 6 F (2 at 1.82, 2 at 1.83 and 2 at 1.84 Å) [AlF₆ octahedron]. F1 has 1 Al at 1.82 Å and 4 Na (2 at 2.26 to 2.34 and 2 at 2.62 to 2.75 Å). F2 has 1 Al at 1.84 Å and 4 Na at 2.31 to 2.86 Å. F3 has 1 Al at 1.83 Å and 3 Na (1 at 2.30, 1 at 2.31 and 1 at 2.37 Å). The shortest Na–Na distance is 3.18 Å and Na–Al 3.20 Å.", "Formation energy: −3.207 eV per atom, from bcc Na (space group Im-3m), fcc Al (space group Fm-3m) and F₂ molecules.", "Magnetism: no moments survive from a start with parallel spins.", "Band gap (vdW-DF-cx): 7.04 eV, indirect, from the zone-boundary point k = (0.5, 0, 0) to Γ. The least direct gap is 7.10 eV, at Γ. Here k is in the reciprocal axes of the conventional cell."]}, "run_times": {"this_calculation": ["VASP, vdW-DF-cx single point, 2 runs (20 atoms): 75 s (90 k-points) and 1.9 min (24 k-points, spin-polarised, light settings) on 32 vCPUs.", "The learned potential PET-OMat, finite-difference Hessian to precondition DFT's relaxation (20 atoms): 11 s on 4 vCPUs (AMD EPYC).", "VASP, vdW-DF-cx relaxation (20 atoms, 24 k-points, 4 steps): 89 s on 32 vCPUs (Intel Xeon).", "VASP, vdW-DF-cx single point with band energies (20 atoms, 36 k-points, bands at 119 k-points): 2.5 min on 32 vCPUs (AMD EPYC).", "Together these used 3.8 vCPU-hours."]}}